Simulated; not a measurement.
{"molecule": "Nb(vinyl)F4", "what": "How tetrafluoro(vinyl)niobium ionises, takes up an electron and breaks into ions, in the gas", "formula": "C2H3F4Nb", "ligands": {"vinyl": "vinyl"}, "about": "Each species is calculated as one molecule in vacuum, in its lowest form found. Molecules are chosen to fill series, and some have never been made.", "series": ["The ions of NbF4X, in the gas", "Ions by the loss of X from NbF4X, in the gas", "Ions by the loss of F from NbF4X, in the gas"], "method": {"program": "PySCF 2.15.1, with density fitting. Our own code converges most of its orbitals, by direct minimisation, moves the atoms, and does some of its sums in a faster order.", "structures": "Relaxed in ωB97X-D3(BJ) and def2-TZVP (def2-SVP on C and H past 12 atoms), with core potentials beyond Kr, and with diffuse s and p functions for an anion. Differences of its forces gave the harmonic vibrations. Hirshfeld's charges and spins rest on spherical, spin-restricted Hartree–Fock atoms in their ground configurations, with fractional fillings.", "search": "A neutral's shapes, conformers and spins were searched with the learned potential OrbMol-v2, and then with DFT. Each ion was relaxed in its likely spins, first in def2-SVP, from the neutral's structure, from forms that the potential proposed and, with up to 8 atoms, from stretched and bent ones. It's the lowest form that any start reached, even if its bonds changed. Other isomers weren't searched for, and may lie lower.", "energies": "Differences of single points on those structures, with all electrons and scalar relativity (X2C), in x2c-TZVPPall with diffuse s, p and d functions (on H, x2c-TZVPall with a diffuse s). Each electronic state is the lowest found in ωB97X-D3(BJ), and the other methods start from it. Open shells are unrestricted, and so is a singlet where that was found to lower it. The main method is ωB97M-V, whose VV10 term is added after convergence, and B2GP-PLYP is a double hybrid. Each species has the spin that is lowest in ωB97M-V, unless all three other functionals put another lower. PBE0, and r²SCAN more so, tend to spread a hole or an extra electron too widely, which makes such ions too stable. An anion counts only if it holds its electron, in ωB97M-V and at its own structure, since the energy of one that doesn't depends on the basis.", "CCSD(T)": "On BHandHLYP's determinant of the same state, in x2c-QZVPPall with diffuse s to f functions (on H, x2c-TZVPPall with diffuse s and p). The empty orbitals are cut to the natural ones with fillings over about 10⁻⁴, and MP2 adds the rest. The valence is correlated, with the outer core of groups 1 to 12 and the filled d shell of groups 13 and 14. It isn't extrapolated to a complete basis.", "shared_terms": "Every method's value includes the same spin–orbit shift, from two-component X2C with Boettger's screening, in a split-valence basis, with 30% exact and 70% non-collinear Slater exchange, whose spin part is scaled where a transition metal's spin would otherwise change. In tests that scaling itself lowered a state by up to 0.14 eV (2% of an ionisation energy), and which states had it isn't recorded. The shift can also miss much of a degenerate level's lowering, which matters most in small radicals of heavy metals. Adiabatic values and thresholds are for 0 K, with the same unscaled zero-point energies. Vertical ones have none. An affinity is positive where the anion lies below the neutral.", "neutrals_whose_search_was_refined_in_PBE0-D3(BJ)_in_dft": ["Nb(vinyl)F4", "NbF4", "C2H3"]}, "checks_against_measurements": ["On 24 measured vertical ionisation energies of transition metals' compounds (d⁰ and d¹⁰ halides and oxides, metallocenes and two carbonyls), ωB97M-V is off by a mean of 0.22 eV (2.3%), which passes the limit of 5% that was set beforehand, as do its trends. It had no case like this one, so this counts as unchecked.", "On 23 measured adiabatic ionisation energies of transition metals' compounds (small oxides, carbonyls, Cp compounds and three monofluorides), ωB97M-V is off by a mean of 0.22 eV (2.9%), which passes the limit of 5% that was set beforehand, as do its trends. It had no case like this one, so this counts as unchecked.", "On 36 measured adiabatic electron affinities of transition metals' compounds (mostly oxides and carbonyls, with only two halides), ωB97M-V is off by a mean of 0.20 eV (9.8%), which passes the limit of 12% that was set beforehand, as do its trends. It had no case like this one, so this counts as unchecked.", "On 14 measured vertical detachment energies (two thirds of them of metal halides' closed-shell anions), ωB97M-V is off by a mean of 0.13 eV (2.7%), but that is too few to judge. It gave no value for 1 more. Its mean signed error is -2.0%, and its largest is 0.22 eV. Its differences between related molecules are 17% off, and 5 of the 5 that are clearly not zero have the right sign. The other methods' mean errors are PBE0-D3(BJ) 11.1% on 14, r²SCAN-D4 15.0% on 14, B2GP-PLYP-D3(BJ) 5.4% on 14, CCSD(T) 1.2% on 14.", "On 16 measured thresholds of dissociative ionisation (of halomethanes, three hydrides and three carbonyls), ωB97M-V is off by a mean of 0.25 eV (2.1%), which passes the limit of 3% that was set beforehand, as do its trends. It had no case like this one, so this counts as unchecked.", "Vertical affinities and the other thresholds have no check of their own."], "check_of_the_search": "120 of these molecules, of up to 25 atoms, were drawn at random and calculated again from other starts, with twice the search. Of 63 main-group ones, 59 kept their ionisation energies and adiabatic affinity within 0.05 eV (about 0.5% of an ionisation energy), and in 1 a value changed by over 0.2 eV or only one search found the ion. Of 57 with a transition metal, 54 kept their ionisation energies and adiabatic affinity within 0.05 eV (about 0.5% of an ionisation energy), and in none a value changed by over 0.2 eV or only one search found the ion.", "check_in_a_second_code": "Psi4 1.11 repeated ωB97M-V's single points for 56 small molecules drawn at random, from its own first guess and with no search for the electronic state. Of 99 adiabatic ionisation energies and affinities, 88 agree within 0.02 eV (about 0.2% of an ionisation energy, or 1% of an affinity), and 9 differ by over 0.1 eV. In 8 of those Psi4's total energies are the higher, as they would be if it stopped in a higher state. The median difference is 0.3 meV. ", "doubts": ["Some of these results are doubtful; see the notes after them."], "ionisation": {"vertical_ionisation_energy": {"eV": {"ωB97M-V": 11.04, "PBE0-D3(BJ)": 11.03, "r²SCAN-D4": 10.93, "B2GP-PLYP-D3(BJ)": 11.1, "CCSD(T)": 11.28}, "agreement": "They agree on its sign, and span 0.35 eV (3% of ωB97M-V's).", "of_which_eV": {"spin–orbit": 0.0}}, "adiabatic_ionisation_energy": {"eV": {"ωB97M-V": 9.74, "PBE0-D3(BJ)": 9.64, "r²SCAN-D4": 9.51, "B2GP-PLYP-D3(BJ)": 9.78, "CCSD(T)": 9.85}, "agreement": "They agree on its sign, and span 0.34 eV (3% of ωB97M-V's).", "of_which_eV": {"zero-point": -0.07, "spin–orbit": 0.0}}, "the_ion's_relaxation_from_the_neutral's_structure_in_ωB97M-V_eV": -1.23, "the_orbital_that_is_emptied_in_ωB97M-V": {"percent_on": {"C 2p": 90, "beyond the free atoms' filled and partly filled shells": 4}, "rms_radius_Å": 1.4, "without_that_electron_it_is_a": "doublet"}}, "attachment": {"vertical_electron_affinity": {"eV": {"ωB97M-V": 1.17, "PBE0-D3(BJ)": 1.09, "r²SCAN-D4": 0.88, "B2GP-PLYP-D3(BJ)": 1.05, "CCSD(T)": 1.13}, "agreement": "They agree on its sign, and span 0.29 eV (25% of ωB97M-V's).", "of_which_eV": {"spin–orbit": 0.01}}, "adiabatic_electron_affinity": {"eV": {"ωB97M-V": 1.84, "PBE0-D3(BJ)": 1.72, "r²SCAN-D4": 1.56, "B2GP-PLYP-D3(BJ)": 1.72, "CCSD(T)": 1.79}, "agreement": "They agree on its sign, and span 0.28 eV (15% of ωB97M-V's).", "of_which_eV": {"zero-point": 0.08, "spin–orbit": 0.0}}, "anion's_vertical_detachment_energy": {"eV": {"ωB97M-V": 2.37, "PBE0-D3(BJ)": 2.26, "r²SCAN-D4": 1.99, "B2GP-PLYP-D3(BJ)": 2.2, "CCSD(T)": 2.3}, "agreement": "They agree on its sign, and span 0.38 eV (16% of ωB97M-V's).", "of_which_eV": {"spin–orbit": 0.0}}, "the_ion's_relaxation_from_the_neutral's_structure_in_ωB97M-V_eV": -0.6, "the_extra_electron's_orbital_in_the_relaxed_anion_in_ωB97M-V": {"percent_on": {"Nb 4d": 72, "F 2p": 15, "beyond the free atoms' filled and partly filled shells": 7}, "rms_radius_Å": 1.4, "without_that_electron_it_is_a": "singlet"}}, "breaking": {"a_threshold_is": "The least energy that an electron has to bring, for two parts at rest in their lowest forms. An ion can appear later than that, since no barrier or rate of breaking is calculated, and attachment happens only at the molecule's resonances, which aren't calculated either. A negative threshold means that the step gives out energy. To break a bond into neutrals or an ion pair, an electron usually has to excite the molecule first, which can take several eV more than the energy given. Only the breaks that are listed were calculated, and another, such as one within a ligand or the loss of H2 or HX, may need less.", "breaks": [{"parts": [{"species": "NbF4", "name": "niobium tetrafluoride", "spins": {"NbF4": "doublet", "NbF4⁺": "singlet", "NbF4⁻": "singlet"}, "in_ωB97M-V_eV": {"adiabatic ionisation energy": 8.25, "adiabatic electron affinity": 1.66}}, {"species": "C2H3", "name": "vinyl radical", "spins": {"C2H3": "doublet", "C2H3⁺": "singlet", "C2H3⁻": "singlet"}, "in_ωB97M-V_eV": {"adiabatic ionisation energy": 8.45, "adiabatic electron affinity": 0.7}}], "thresholds": [{"bond dissociation energy at 0 K": "Nb(vinyl)F4 → NbF4 + C2H3", "eV": {"ωB97M-V": 2.67, "PBE0-D3(BJ)": 2.65, "r²SCAN-D4": 2.71, "B2GP-PLYP-D3(BJ)": 2.8, "CCSD(T)": 2.77}, "agreement": "They agree on its sign, and span 0.15 eV (6% of ωB97M-V's).", "of_which_eV": {"zero-point": -0.18, "spin–orbit": 0.0}}, {"dissociative ionisation": "e⁻ + Nb(vinyl)F4 → NbF4⁺ + C2H3 + 2 e⁻", "eV": {"ωB97M-V": 10.92, "PBE0-D3(BJ)": 10.84, "r²SCAN-D4": 10.71, "B2GP-PLYP-D3(BJ)": 10.96, "CCSD(T)": 10.97}, "agreement": "They agree on its sign, and span 0.26 eV (2% of ωB97M-V's).", "of_which_eV": {"zero-point": -0.13, "spin–orbit": 0.0}, "dissociation_energy_of_Nb(vinyl)F4⁺_into_these_in_ωB97M-V_eV": 1.18}, {"dissociative ionisation": "e⁻ + Nb(vinyl)F4 → NbF4 + C2H3⁺ + 2 e⁻", "eV": {"ωB97M-V": 11.12, "PBE0-D3(BJ)": 11.35, "r²SCAN-D4": 11.47, "B2GP-PLYP-D3(BJ)": 11.37, "CCSD(T)": 11.39}, "agreement": "They agree on its sign, and span 0.35 eV (3% of ωB97M-V's).", "of_which_eV": {"zero-point": -0.23, "spin–orbit": 0.0}, "dissociation_energy_of_Nb(vinyl)F4⁺_into_these_in_ωB97M-V_eV": 1.38}, {"dissociative attachment": "e⁻ + Nb(vinyl)F4 → NbF4⁻ + C2H3", "eV": {"ωB97M-V": 1.01, "PBE0-D3(BJ)": 1.28, "r²SCAN-D4": 1.39, "B2GP-PLYP-D3(BJ)": 1.21, "CCSD(T)": 1.04}, "agreement": "They agree on its sign, and span 0.38 eV (38% of ωB97M-V's).", "of_which_eV": {"zero-point": -0.2, "spin–orbit": 0.0}, "dissociation_energy_of_Nb(vinyl)F4⁻_into_these_in_ωB97M-V_eV": 2.85}, {"dissociative attachment": "e⁻ + Nb(vinyl)F4 → NbF4 + C2H3⁻", "eV": {"ωB97M-V": 1.97, "PBE0-D3(BJ)": 2.13, "r²SCAN-D4": 2.25, "B2GP-PLYP-D3(BJ)": 2.2, "CCSD(T)": 2.1}, "agreement": "They agree on its sign, and span 0.28 eV (14% of ωB97M-V's).", "of_which_eV": {"zero-point": -0.2, "spin–orbit": 0.0}, "dissociation_energy_of_Nb(vinyl)F4⁻_into_these_in_ωB97M-V_eV": 3.81}, {"ion pair": "e⁻ + Nb(vinyl)F4 → NbF4⁻ + C2H3⁺ + e⁻", "eV": {"ωB97M-V": 9.46, "PBE0-D3(BJ)": 9.98, "r²SCAN-D4": 10.14, "B2GP-PLYP-D3(BJ)": 9.78, "CCSD(T)": 9.66}, "agreement": "They agree on its sign, and span 0.68 eV (7% of ωB97M-V's).", "of_which_eV": {"zero-point": -0.25, "spin–orbit": 0.0}}]}, {"parts": [{"species": "Nb(vinyl)F3", "name": "trifluoro(vinyl)niobium", "spins": {"Nb(vinyl)F3": "doublet", "Nb(vinyl)F3⁺": "singlet", "Nb(vinyl)F3⁻": "triplet"}, "in_ωB97M-V_eV": {"adiabatic ionisation energy, to Nb(vinyl)F3⁺ (rearranged)": 7.45, "adiabatic electron affinity": 1.21}, "notes": ["Nb(vinyl)F3⁺ has 1 new Nb–C contact at a bonding distance (2.50 Å)."]}, {"species": "F", "name": "fluorine atom", "spins": {"F": "doublet", "F⁺": "triplet", "F⁻": "singlet"}, "in_ωB97M-V_eV": {"adiabatic ionisation energy": 17.43, "adiabatic electron affinity": 3.34}}], "thresholds": [{"bond dissociation energy at 0 K": "Nb(vinyl)F4 → Nb(vinyl)F3 + F", "eV": {"ωB97M-V": 5.27, "PBE0-D3(BJ)": 5.17, "r²SCAN-D4": 5.46, "B2GP-PLYP-D3(BJ)": 5.36, "CCSD(T)": 5.36}, "agreement": "They agree on its sign, and span 0.29 eV (6% of ωB97M-V's).", "of_which_eV": {"zero-point": -0.11, "spin–orbit": 0.0}}, {"dissociative ionisation": "e⁻ + Nb(vinyl)F4 → Nb(vinyl)F3⁺ (rearranged) + F + 2 e⁻", "eV": {"ωB97M-V": 12.72, "PBE0-D3(BJ)": 12.59, "r²SCAN-D4": 12.74, "B2GP-PLYP-D3(BJ)": 12.72, "CCSD(T)": 12.8}, "agreement": "They agree on its sign, and span 0.21 eV (2% of ωB97M-V's).", "of_which_eV": {"zero-point": -0.08, "spin–orbit": 0.0}, "dissociation_energy_of_Nb(vinyl)F4⁺_into_these_in_ωB97M-V_eV": 2.98}, {"dissociative ionisation": "e⁻ + Nb(vinyl)F4 → Nb(vinyl)F3 + F⁺ + 2 e⁻", "eV": {"ωB97M-V": 22.7, "PBE0-D3(BJ)": 22.6, "r²SCAN-D4": 22.98, "B2GP-PLYP-D3(BJ)": 22.73, "CCSD(T)": 22.69}, "agreement": "They agree on its sign, and span 0.38 eV (2% of ωB97M-V's).", "of_which_eV": {"zero-point": -0.11, "spin–orbit": 0.0}, "dissociation_energy_of_Nb(vinyl)F4⁺_into_these_in_ωB97M-V_eV": 12.96}, {"dissociative attachment": "e⁻ + Nb(vinyl)F4 → Nb(vinyl)F3⁻ + F", "eV": {"ωB97M-V": 4.06, "PBE0-D3(BJ)": 3.99, "r²SCAN-D4": 4.38, "B2GP-PLYP-D3(BJ)": 4.22, "CCSD(T)": 4.18}, "agreement": "They agree on its sign, and span 0.39 eV (10% of ωB97M-V's).", "of_which_eV": {"zero-point": -0.18, "spin–orbit": 0.0}, "dissociation_energy_of_Nb(vinyl)F4⁻_into_these_in_ωB97M-V_eV": 5.9}, {"dissociative attachment": "e⁻ + Nb(vinyl)F4 → Nb(vinyl)F3 + F⁻", "eV": {"ωB97M-V": 1.93, "PBE0-D3(BJ)": 1.95, "r²SCAN-D4": 2.17, "B2GP-PLYP-D3(BJ)": 2.01, "CCSD(T)": 2.02}, "agreement": "They agree on its sign, and span 0.24 eV (12% of ωB97M-V's).", "of_which_eV": {"zero-point": -0.11, "spin–orbit": 0.0}, "dissociation_energy_of_Nb(vinyl)F4⁻_into_these_in_ωB97M-V_eV": 3.78}, {"ion pair": "e⁻ + Nb(vinyl)F4 → Nb(vinyl)F3⁺ (rearranged) + F⁻ + e⁻", "eV": {"ωB97M-V": 9.38, "PBE0-D3(BJ)": 9.37, "r²SCAN-D4": 9.45, "B2GP-PLYP-D3(BJ)": 9.36, "CCSD(T)": 9.46}, "agreement": "They agree on its sign, and span 0.10 eV (1% of ωB97M-V's).", "of_which_eV": {"zero-point": -0.08, "spin–orbit": 0.0}}]}], "notes": ["In ωB97M-V the lowest dissociative ionisation here is e⁻ + Nb(vinyl)F4 → NbF4⁺ + C2H3 + 2 e⁻, at 10.92 eV. It's the lowest in the other methods too.", "In ωB97M-V the lowest dissociative attachment here is e⁻ + Nb(vinyl)F4 → NbF4⁻ + C2H3, at 1.01 eV. It's the lowest in the other methods too."]}, "structures": [{"species": "Nb(vinyl)F4", "spin": "singlet", "in_ωB97X-D3(BJ)": {"parts": [{"part": "Nb", "count": 1, "Hirshfeld_charge_e": 1.06}, {"part": "vinyl", "count": 1, "distances_Å": {"Nb–C": 2.111}, "Hirshfeld_charge_e": -0.1}, {"part": "F", "count": 2, "distances_Å": {"Nb–F": 1.845}, "Hirshfeld_charge_e": -0.23}, {"part": "F", "count": 2, "distances_Å": {"Nb–F": 1.873}, "Hirshfeld_charge_e": -0.25}], "angles_degrees": {"C–Nb–F": [85, 87, 117], "F–Nb–F": [92, 126, 172]}, "zero_point_energy_eV": 1.403, "atoms_Å": "Nb 0.000 0.000 0.000; C 0.069 0.677 -2.983; C -0.353 -0.199 -2.072; H -0.138 0.535 -4.042; H 0.631 1.565 -2.712; H -0.918 -1.074 -2.387; F -1.278 0.904 0.977; F -0.931 -1.618 0.155; F 1.544 -0.758 0.670; F 0.897 1.595 -0.406"}}, {"species": "Nb(vinyl)F4⁺", "spin": "doublet", "⟨S²⟩_in_ωB97M-V": 0.75, "starts_relaxed": {"by the learned potential": 26, "by DFT": 2}, "in_ωB97X-D3(BJ)": {"parts": [{"part": "Nb", "count": 1, "Hirshfeld_charge_e": 1.26, "Hirshfeld_spin": 0.09}, {"part": "vinyl", "count": 1, "distances_Å": {"Nb–C": 2.436}, "Hirshfeld_charge_e": 0.36, "Hirshfeld_spin": 0.87}, {"part": "F", "count": 4, "distances_Å": {"Nb–F": 1.81}, "Hirshfeld_charge_e": -0.15, "Hirshfeld_spin": 0.01}], "angles_degrees": {"C–Nb–F": [81, 85, 175], "F–Nb–F": [96, 98, 100, 116, 118, 120]}, "zero_point_energy_eV": 1.331, "atoms_Å": "Nb 0.000 0.000 0.000; C 0.606 0.575 -3.126; C -0.196 -0.200 -2.420; H 1.232 0.142 -3.914; H 0.733 1.640 -2.932; H -0.726 -1.118 -2.675; F 0.024 0.259 1.791; F -1.590 -0.855 -0.094; F 1.462 -1.041 -0.186; F 0.129 1.755 -0.447"}}, {"species": "Nb(vinyl)F4⁻", "spin": "doublet", "⟨S²⟩_in_ωB97M-V": 0.75, "starts_relaxed": {"by the learned potential": 26, "by DFT": 3}, "in_ωB97X-D3(BJ)": {"parts": [{"part": "Nb", "count": 1, "Hirshfeld_charge_e": 0.75, "Hirshfeld_spin": 0.81}, {"part": "vinyl", "count": 1, "distances_Å": {"Nb–C": 2.149}, "Hirshfeld_charge_e": -0.34, "Hirshfeld_spin": 0.06}, {"part": "F", "count": 2, "distances_Å": {"Nb–F": 1.902}, "Hirshfeld_charge_e": -0.32, "Hirshfeld_spin": 0.0}, {"part": "F", "count": 2, "distances_Å": {"Nb–F": 1.991}, "Hirshfeld_charge_e": -0.38, "Hirshfeld_spin": 0.06}], "angles_degrees": {"C–Nb–F": [91, 92, 111, 112], "F–Nb–F": [88, 91, 137, 177]}, "zero_point_energy_eV": 1.327, "atoms_Å": "Nb 0.000 0.000 0.000; C 0.873 -1.320 -2.627; C 1.301 -0.554 -1.618; H -0.101 -1.804 -2.589; H 1.465 -1.498 -3.528; H 2.294 -0.105 -1.718; F -1.512 0.978 -0.612; F -1.077 -1.662 -0.207; F 0.689 -0.606 1.667; F 1.016 1.691 0.267"}}], "notes_on_the_results": {"doubts": ["The singlet of Nb(vinyl)F3⁻ lies too close to its triplet to be sure of its spin."]}, "run_times": ["ωB97X-D3(BJ) relaxations of a neutral species, with its vibrations, and its single points in four functionals and with spin–orbit coupling, and its ions at that structure, its Hartree–Fock orbitals and its dipole in small fields, in PySCF, 2 runs (9 to 10 atoms): 817 to 968 s each on 8 vCPUs (Intel Xeon).", "CCSD(T) in a quadruple-zeta basis, in PySCF, 6 runs (10 atoms): 549 to 3,678 s each on 32 vCPUs (AMD EPYC, Intel Xeon).", "search over the ions' shapes, conformers and spins, with the learned potential OrbMol-v2, 4 runs (5 to 10 atoms): 22 to 47 s each on 4 vCPUs (AMD EPYC, Intel Xeon).", "ωB97X-D3(BJ) relaxations of a cation, with its vibrations, and its single points in four functionals and with spin–orbit coupling, in PySCF, 2 runs (9 to 10 atoms): 514 to 1,093 s each on 8 vCPUs (AMD EPYC).", "ωB97X-D3(BJ) relaxations of an anion, with its vibrations, and its single points in four functionals and with spin–orbit coupling, in PySCF, 2 runs (9 to 10 atoms): 913 to 1,236 s each on 8 vCPUs (AMD EPYC).", "ωB97X-D3(BJ) relaxations of a neutral species, with its vibrations, and its single points in four functionals and with spin–orbit coupling, and its ions at that structure, its Hartree–Fock orbitals and its dipole in small fields, in PySCF, 3 runs (1 to 5 atoms): 14 to 606 s each on 4 vCPUs (AMD EPYC).", "CCSD(T) in a quadruple-zeta basis, in PySCF, 12 runs (5 to 9 atoms): 84 to 4,780 s each on 16 vCPUs (AMD EPYC, Intel Xeon).", "ωB97X-D3(BJ) relaxations of a cation, with its vibrations, and its single points in four functionals and with spin–orbit coupling, in PySCF, 3 runs (1 to 5 atoms): 10 to 274 s each on 4 vCPUs (AMD EPYC).", "ωB97X-D3(BJ) relaxations of an anion, with its vibrations, and its single points in four functionals and with spin–orbit coupling, in PySCF, 3 runs (1 to 5 atoms): 13 to 918 s each on 4 vCPUs (AMD EPYC).", "CCSD(T) in a quadruple-zeta basis, in PySCF, 6 runs (1 to 5 atoms): 7 to 20 s each on 4 vCPUs (AMD EPYC).", "search over shapes, conformers and spins, with the learned potential OrbMol-v2 (9 atoms): 26 s on 4 vCPUs (AMD EPYC)."]}